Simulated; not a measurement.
{"formula": "Hf4AlC2O", "space_group": "P-6m2", "property": "electric field gradients and quadrupole couplings", "method": {"name": "r²SCAN", "program": "dft", "known_error": "In our tests on 74 crystals, 83 quadrupole couplings of various elements lay typically 10% from the measured ones, and within 25% four times in five, though small ones can be far off."}, "notes": ["The gradients are for atoms at rest. Vzz is the tensor's principal value of largest size. A coupling is the size of eQVzz/h, for the isotope's tabulated quadrupole moment Q (Stone, IAEA, INDC(NDS)-0833, 2021). A site's number counts its element's sites in the structure's order.", "Spin–orbit coupling is left out, which can move the gradients at and beside Hf. In our tests it moved some heavy elements' by next to nothing, and Bi's in Bi₂Se₃ by over half."], "caution": "Some of these results are doubtful; see the notes after them.", "values": {"sites": {"Hf1": {"Vzz_1e21_V_per_m2": 9.29, "asymmetry": 0.0, "isotope": "177Hf", "quadrupole_coupling_size_MHz": 757, "highest_NQR_line_MHz": 162}, "Hf2": {"Vzz_1e21_V_per_m2": 7.84, "asymmetry": 0.0, "isotope": "177Hf", "quadrupole_coupling_size_MHz": 639, "highest_NQR_line_MHz": 137}, "Al": {"Vzz_1e21_V_per_m2": -4.79, "asymmetry": 0.0, "Vzz_axis": "along c", "isotope": "27Al", "quadrupole_coupling_size_MHz": 17.0, "highest_NQR_line_MHz": 5.09}, "C": {"Vzz_1e21_V_per_m2": 0.45, "asymmetry": 0.0}, "O": {"Vzz_1e21_V_per_m2": -0.41, "asymmetry": 0.0, "isotope": "17O", "quadrupole_coupling_size_MHz": 0.256, "highest_NQR_line_MHz": 0.077}}}, "structure": {"cell": {"a": 3.23, "c": 12.705}, "sites": [["Hf", "2g", 0, 0, 0.3792], ["Hf", "2h", "1/3", "2/3", 0.1828], ["Al", "1a", 0, 0, 0], ["C", "2i", "2/3", "1/3", 0.2855], ["O", "1d", "1/3", "2/3", 0.5]], "relaxed_in": "r²SCAN", "starting_structure": "a calculated one from the Open Quantum Materials Database"}, "ground_state": {"method": "r²SCAN", "program": "dft", "energy_above_hull_meV_per_atom": 80, "magnetic_order": "none"}, "notes_on_the_results": {"notes": ["By Löwdin's projections, Al's p orbital along the axis of Vzz holds 1.02 electrons, and the two across it 0.65 each on average. These counts move charge from anions to cations, so they compare only between sites with like neighbours, and to about 0.03 electron. In our tests such counts followed large changes of a gradient, but not always those of about 10%.", "At Hf1, Hf2, C and O, a coarser mesh of k-points may change the gradient by up to a quarter, or by 0.04 × 10²¹ V/m² where it is small."]}, "run_times": {"this_property": ["r²SCAN single point with electric field gradients (8 atoms, 4,375 k-points): 23 s on 16 vCPUs (AMD EPYC).", "r²SCAN single point with electric field gradients (8 atoms, 2,000 k-points): 37 s on 4 vCPUs (AMD EPYC).", "r²SCAN single point (8 atoms, 900 k-points): 29 s on 4 vCPUs (AMD EPYC).", "Together these used 11 vCPU-minutes."]}}